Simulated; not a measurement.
{"formula": "BaMgPt", "space_group": "Pnma", "property": "plasma frequency and Fermi velocity", "method": {"name": "r²SCAN", "program": "The DFT code and BoltzTraP2 26.3.1", "known_error": "In our tests on 28 metals, its plasma frequencies missed the measured ones by 13% in the median and were mostly too high, most of all in the magnets Fe and FeSn, at 1.7 and 2.6 times the measured."}, "notes": ["BoltzTraP2 interpolated the bands from 762 irreducible k-points. The sums over the Fermi surface are at 300 K, without spin–orbit coupling. The plasma frequency is Drude's, unscreened. All electrons are taken to have one mean free path λ, which isn't calculated. Correlations that make electrons heavier are left out."], "structure": {"cell": {"a": 7.826, "b": 4.483, "c": 9.167}, "sites": [["Ba", "4c", 0.0306, 0.25, 0.1782], ["Mg", "4c", 0.1275, 0.25, 0.5507], ["Pt", "4c", 0.2874, 0.25, 0.8927]], "relaxed_in": "r²SCAN", "starting_structure": "a calculated one from the Open Quantum Materials Database"}, "values": {"plasma_frequency_eV": 3.18, "rms_fermi_velocity_1e5_m_per_s": 5.69, "resistivity_times_mean_free_path_1e-16_ohm_m2": 29.2, "lowest_plasma_frequency_eV": 2.93, "highest_plasma_frequency_eV": 3.59, "resistivity_times_mean_free_path_along_best_axis_1e-16_ohm_m2": 23.4, "resistivity_times_mean_free_path_along_worst_axis_1e-16_ohm_m2": 33.3}, "ground_state": {"method": "r²SCAN", "program": "dft", "energy_above_hull_meV_per_atom": 29, "magnetic_order": "none"}, "notes_on_the_results": {"notes": ["The plasma frequency is 3.59 eV along b, 2.97 along c and 2.93 along a, with a root mean square of 3.18. On their own k-mesh, these sums have 0.32 states per eV and atom at the Fermi level.", "The resistivity times λ is 23.4 × 10⁻¹⁶ Ω m² along b, 33.1 along a and 33.3 along c, with a harmonic mean of 29.2.", "The remaining notes are on the crystal's structure and ground state.", "The crystal lies 29 meV per atom above another structure of this formula, one from OQMD in space group P4/nmm."]}, "run_times": {"this_property": ["r²SCAN single point with band energies, 7 runs (12 atoms, 144 k-points): from 11 s (bands at 54 k-points) to 36 s (bands at 762 k-points) on 16 vCPUs (AMD EPYC), summing to 2.5 min.", "BoltzTraP2, band interpolation and Boltzmann transport, 4 runs (12 atoms, 6 bands): from 3 s (54 irreducible k-points) to 5 s (762 irreducible k-points) on 4 vCPUs (Intel Xeon), summing to 15 s.", "Together these used 41 vCPU-minutes."]}}